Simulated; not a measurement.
{"formula": "Rb4Ge3B6O17", "space_group": "Cc", "property": "band gap under pressure", "method": {"name": "r²SCAN, from cells of slightly less and more volume with the shape and atoms relaxed, at 0 K", "program": "dft", "known_error": "In our tests of r²SCAN on nine mostly stiff crystals without moments, the gap's dE/d ln V was on average 1.0 eV from the measured one and its dE/dP 7 meV per GPa, though a soft crystal's error per GPa can be many times that."}, "notes": ["The remaining notes are on the crystal's structure and ground state.", "The gap in r²SCAN is typically 20 to 30% too narrow, by our tests."], "values": {"gap_slope_with_pressure_meV_per_GPa": 82.4, "gap_slope_with_log_volume_eV": -3.51, "least_direct_gap_slope_with_log_volume_eV": -3.45, "hydrostatic_bulk_modulus_GPa": 42.6}, "structure": {"cell": {"a": 11.859, "b": 6.967, "c": 20.259, "beta": 103.81}, "sites": [["Rb", "4a", 0, 0.1672, 0], ["Rb", "4a", 0.0909, 0.2667, 0.1846], ["Rb", "4a", 0.2912, 0.2555, 0.7386], ["Rb", "4a", 0.3025, 0.2418, 0.9224], ["Ge", "4a", 0.1242, 0.2726, 0.3823], ["Ge", "4a", 0.1853, 0.3453, 0.541], ["Ge", "4a", 0.4714, 0.2763, 0.2129], ["B", "4a", 0.0281, 0.0949, 0.8427], ["B", "4a", 0.2906, 0.3164, 0.1003], ["B", "4a", 0.3223, 0.3064, 0.3345], ["B", "4a", 0.3296, 0.025, 0.5858], ["B", "4a", 0.4698, 0.0677, 0.3283], ["B", "4a", 0.4785, 0.2234, 0.0805], ["O", "4a", 0.0428, 0.0549, 0.773], ["O", "4a", 0.0487, 0.2431, 0.531], ["O", "4a", 0.0515, 0.2466, 0.6507], ["O", "4a", 0.0521, 0.292, 0.8634], ["O", "4a", 0.1075, 0.0271, 0.3918], ["O", "4a", 0.1847, 0.4254, 0.0732], ["O", "4a", 0.2066, 0.3589, 0.3264], ["O", "4a", 0.2161, 0.3501, 0.4599], ["O", "4a", 0.2518, 0.1101, 0.094], ["O", "4a", 0.3045, 0.2192, 0.591], ["O", "4a", 0.3314, 0.3612, 0.1745], ["O", "4a", 0.349, 0.1178, 0.3324], ["O", "4a", 0.3798, 0.3508, 0.0642], ["O", "4a", 0.4025, 0.4504, 0.3429], ["O", "4a", 0.4364, 0.0175, 0.0758], ["O", "4a", 0.4695, 0.0543, 0.254], ["O", "4a", 0.4884, 0.1241, 0.8579]], "relaxed_in": "r²SCAN", "starting_structure": "a calculated one from the Materials Project"}, "ground_state": {"method": "r²SCAN", "program": "dft", "energy_above_hull_meV_per_atom": 0, "band_gap_eV": 4.75, "magnetic_order": "none"}, "notes_on_the_results": {"notes": ["With 2% less and more volume (steps of 0.02 in ln V), and the shape and atoms relaxed, the pressure changes by +0.90 and −0.81 GPa, which is a bulk modulus of 42.6 GPa. Each 1% of volume changes a by 0.35%, b by 0.25% and c by 0.40%, and the angles too.", "The r²SCAN gap changes by +71 meV when squeezed and by −70 meV when stretched, so dE/d ln V is −3.51 eV and dE/dP is 82.4 meV per GPa.", "The least direct gap changes by +69 meV when squeezed and by −69 meV when stretched, so its dE/d ln V is −3.45 eV and its dE/dP is 80.9 meV per GPa."]}, "run_times": {"this_property": ["r²SCAN relaxation in a fixed cell, 7 runs (60 atoms, 60 k-points): from 46 s (4 steps) to 4.7 min (7 steps) on 16 vCPUs, summing to 21 min.", "r²SCAN single point with band energies, 3 runs (60 atoms, 15 k-points): from 45 s (bands at 28 k-points) to 50 s (bands at 30 k-points) on 16 vCPUs (Intel Xeon), summing to 2.4 min.", "Together these used 6.3 vCPU-hours."]}}